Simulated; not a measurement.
{"formula": "CaRhPdAs2", "space_group": "I-4m2", "property": "plasma frequency and Fermi velocity", "method": {"name": "r²SCAN", "program": "The DFT code and BoltzTraP2 26.3.1", "known_error": "In our tests on 28 metals, its plasma frequencies missed the measured ones by 13% in the median and were mostly too high, most of all in the magnets Fe and FeSn, at 1.7 and 2.6 times the measured."}, "notes": ["BoltzTraP2 interpolated the bands from 180 irreducible k-points. The sums over the Fermi surface are at 300 K, without spin–orbit coupling. The plasma frequency is Drude's, unscreened. All electrons are taken to have one mean free path λ, which isn't calculated. Correlations that make electrons heavier are left out."], "values": {"plasma_frequency_eV": 3.91, "rms_fermi_velocity_1e5_m_per_s": 3.68, "resistivity_times_mean_free_path_1e-16_ohm_m2": 13.3, "lowest_plasma_frequency_eV": 3.47, "highest_plasma_frequency_eV": 4.67, "resistivity_times_mean_free_path_along_best_axis_1e-16_ohm_m2": 10.6, "resistivity_times_mean_free_path_along_worst_axis_1e-16_ohm_m2": 15.4}, "structure": {"cell": {"a": 4.27, "c": 10.146}, "sites": [["Ca", "2a", 0, 0, 0], ["Rh", "2c", 0, 0.5, 0.25], ["Pd", "2d", 0, 0.5, 0.75], ["As", "4e", 0, 0, 0.3759]], "relaxed_in": "r²SCAN", "starting_structure": "a calculated one from the Alexandria database"}, "ground_state": {"method": "r²SCAN", "program": "dft", "energy_above_hull_meV_per_atom": 89, "magnetic_order": "none"}, "notes_on_the_results": {"notes": ["The plasma frequency is 3.47 eV in the ab plane and 4.67 along c, with a root mean square of 3.91. On their own k-mesh, these sums have 0.80 states per eV and atom at the Fermi level.", "The resistivity times λ is 15.4 × 10⁻¹⁶ Ω m² in the ab plane and 10.6 along c, with a harmonic mean of 13.3."]}, "run_times": {"this_property": ["r²SCAN single point with band energies, 3 runs (5 atoms, 512 k-points): from 15 s (bands at 89 k-points) to 32 s (bands at 320 k-points) on 4 vCPUs (AMD EPYC), summing to 66 s.", "BoltzTraP2, band interpolation and Boltzmann transport, 2 runs (5 atoms, 4 bands): 5 s (89 irreducible k-points) and 5 s (180 irreducible k-points) on 4 vCPUs (Intel Xeon).", "Together these used 5.1 vCPU-minutes."]}}